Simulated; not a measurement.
{"formula": "YNiZn", "space_group": "Pnma", "property": "Bader charges", "method": {"name": "r²SCAN, with Bader's analysis of the density", "program": "our DFT code", "known_error": "In our tests on over 100 crystals, our DFT code's and VASP's mean charges of an element differed by 0.01 e in the median, and by about 0.3 e at most, in perchlorates, where our DFT code's match a calculation with all the electrons."}, "notes": ["A Bader charge is not an oxidation state: in a salt it's usually smaller, and in an alloy it also counts how the atoms share the space.", "Our own script averages the atoms' charges, and gives any maximum of the density on a bond between two like atoms of a non-metal or metalloid to those atoms.", "Electrons between the atoms, as in an electride, count as an atom's unless the density has a maximum there."], "values": {"mean_charges_e": {"Y": 1.57, "Ni": -1.15, "Zn": -0.43}, "mean_basin_volumes_Å3": {"Y": 15.6, "Ni": 19.5, "Zn": 17.6}}, "structure": {"cell": {"a": 6.739, "b": 3.978, "c": 7.853}, "sites": [["Y", "4c", 0.0405, 0.25, 0.1854], ["Ni", "4c", 0.2627, 0.25, 0.8786], ["Zn", "4c", 0.1392, 0.25, 0.5608]], "relaxed_in": "r²SCAN", "starting_structure": "a calculated one from the Open Quantum Materials Database"}, "ground_state": {"method": "r²SCAN", "program": "our DFT code", "energy_above_hull_meV_per_atom": 0, "magnetic_order": "none"}, "run_times": {"this_property": ["Our DFT code, r²SCAN single point with Bader charges (12 atoms, 420 k-points): 56 s on 4 vCPUs (AMD EPYC)."]}}